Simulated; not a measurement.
{"formula": "AgBiO3", "space_group": "R-3", "property": "plasma frequency and Fermi velocity", "method": {"name": "r²SCAN", "program": "The DFT code and BoltzTraP2 26.3.1", "known_error": "In our tests on 28 metals, its plasma frequencies missed the measured ones by 13% in the median and were mostly too high, most of all in the magnets Fe and FeSn, at 1.7 and 2.6 times the measured."}, "notes": ["BoltzTraP2 interpolated the bands from 604 irreducible k-points. The sums over the Fermi surface are at 300 K, without spin–orbit coupling. The plasma frequency is Drude's, unscreened. All electrons are taken to have one mean free path λ, which isn't calculated. Correlations that make electrons heavier are left out.", "The remaining notes are on the crystal's structure and ground state.", "r²SCAN puts Cu's and Ag's filled d levels too high, so such a compound's gap is typically 0.8 to 1.5 eV too narrow, and can close."], "caution": "Some of these results are doubtful; see the notes after them.", "structure": {"cell": {"a": 5.682, "c": 15.803}, "sites": [["Ag", "6c", 0, 0, 0.1319], ["Bi", "6c", 0, 0, 0.3425], ["O", "18f", 0.015, 0.3862, 0.925]], "relaxed_in": "r²SCAN", "starting_structure": "a measured one from the Crystallography Open Database"}, "values": {"plasma_frequency_eV": 0.77, "rms_fermi_velocity_1e5_m_per_s": 1.52, "resistivity_times_mean_free_path_1e-16_ohm_m2": 191, "lowest_plasma_frequency_eV": 0.75, "highest_plasma_frequency_eV": 0.79, "resistivity_times_mean_free_path_along_best_axis_1e-16_ohm_m2": 170, "resistivity_times_mean_free_path_along_worst_axis_1e-16_ohm_m2": 203}, "measured": ["The measured optical gap is 0.75 eV, taken as an indirect gap, at an unstated temperature, by diffuse reflectance, on nanoparticles, taken here to be of the form with space group R-3 (Boruah et al., AIChE Annual Meeting, 2019).", "A measured optical gap includes the effect of vibrations, which usually narrow it, by as much as 1 eV in the widest gaps. The exciton's binding lowers it too, and only some calculations include that. It can lie above a calculated one where the gap is indirect or forbidden, or where it is read from a Tauc plot, which depends on the kind of transition that is assumed."], "ground_state": {"method": "r²SCAN", "program": "dft", "energy_above_hull_meV_per_atom": 61, "magnetic_order": "none"}, "notes_on_the_results": {"notes": ["A gap has been measured in this crystal, though the bands that are used here have none. So it may really be no metal, and the results hold only for the calculated state.", "The plasma frequency is 0.79 eV in the ab plane and 0.75 along c, with a root mean square of 0.77.", "The resistivity times λ is 203 × 10⁻¹⁶ Ω m² in the ab plane and 170 along c, with a harmonic mean of 191.", "In this method it has few carriers, whose number rests on a slight overlap of the bands, so these figures are only rough."]}, "run_times": {"this_property": ["r²SCAN single point with band energies, 5 runs (10 atoms, 7×7×7 k-mesh): from 6 s (bands at 78 k-points) to 15 s (bands at 320 k-points) on 16 vCPUs (AMD EPYC), summing to 54 s.", "BoltzTraP2, band interpolation and Boltzmann transport, 3 runs (10 atoms, 5 bands): from 4 s (78 irreducible k-points) to 4 s (604 irreducible k-points) on 4 vCPUs (AMD EPYC), summing to 12 s.", "Together these used 15 vCPU-minutes."]}}